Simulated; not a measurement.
{"formula": "NdBr2F", "space_group": "R3m", "property": "electric field gradients and quadrupole couplings", "method": {"name": "r²SCAN+rVV10", "program": "our DFT code", "known_error": "In our tests on 74 crystals, 83 quadrupole couplings of various elements lay typically 10% from the measured ones, and within 25% four times in five, though small ones can be far off."}, "notes": ["The gradients are for atoms at rest. Vzz is the tensor's principal value of largest size. A coupling is the size of eQVzz/h, for the isotope's tabulated quadrupole moment Q (Stone, IAEA, INDC(NDS)-0833, 2021). A site's number counts its element's sites in the structure's order.", "Any hyperfine field from the 4f moments of Nd is left out.", "The remaining notes are on the crystal's structure and ground state.", "Nd is calculated as trivalent, with its 4f electrons held in the core, so their moment and levels are left out. Its PAW file is pslibrary's, regenerated with an added f projector that was set by agreement with VASP.", "The gap in r²SCAN+rVV10 is usually too narrow, but the 4f levels that are left out, above all Pr's and Tb's, can really lie inside a wide gap, and make the real one narrower still."], "structure": {"cell": {"a": 4.109, "c": 21.02}, "sites": [["Nd", "3a", 0, 0, 0], ["Br", "3a", 0, 0, 0.2405], ["Br", "3a", 0, 0, 0.4262], ["F", "3a", 0, 0, 0.6666]], "relaxed_in": "r²SCAN+rVV10", "starting_structure": "a calculated one from the Alexandria database"}, "values": {"sites": {"Nd": {"Vzz_1e21_V_per_m2": null}, "Br1": {"Vzz_1e21_V_per_m2": 1.36, "asymmetry": 0.0, "Vzz_axis": "along c", "isotope": "79Br", "quadrupole_coupling_size_MHz": 10.1, "highest_NQR_line_MHz": 5.06}, "Br2": {"Vzz_1e21_V_per_m2": 1.38, "asymmetry": 0.0, "Vzz_axis": "along c", "isotope": "79Br", "quadrupole_coupling_size_MHz": 10.3, "highest_NQR_line_MHz": 5.16}, "F": {"Vzz_1e21_V_per_m2": -5.7, "asymmetry": 0.0}}}, "ground_state": {"method": "r²SCAN+rVV10", "program": "our DFT code", "energy_above_hull_meV_per_atom": 0, "magnetic_order_without_4f_moments": "none"}, "notes_on_the_results": {"notes": ["In 10²¹ V/m², Vzz comes out as +14.7 (asymmetry 0.00) at Nd. That isn't given as a value, since the 4f electrons are frozen as a round shell, which leaves out their own gradient.", "By Löwdin's projections, Br1's p orbital along the axis of Vzz holds 1.79 electrons, and the two across it 1.80 each on average; Br2's p orbital along the axis of Vzz holds 1.79 electrons, and the two across it 1.80 each on average. These counts move charge from anions to cations, so they compare only between sites with like neighbours, and to about 0.03 electron. In our tests an imbalance of under 0.2 electron followed the gradient poorly.", "The remaining notes are on the crystal's structure and ground state.", "The crystal's relaxation began in space group Cm with 4 atoms in the primitive cell, and ended within 0.03 Å of the higher symmetry of space group R3m."]}, "run_times": {"this_property": ["Our DFT code, r²SCAN+rVV10 single point with electric field gradients (4 atoms, 405 k-points): 20 s on 4 vCPUs (Intel Xeon).", "Our DFT code, r²SCAN+rVV10 single point (4 atoms, 405 k-points): 21 s on 4 vCPUs (Intel Xeon).", "Together these used 2.7 vCPU-minutes."]}}